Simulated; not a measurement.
{"formula": "FeZrTe", "space_group": "F-43m", "property": "elastic stiffness", "method": {"name": "r²SCAN, from the stresses under strains of about 1% with the atoms relaxed, at 0 K", "program": "dft", "known_error": "In our tests of r²SCAN on semiconductors and insulators without moments, the bulk modulus was typically 6% from the measured one (167 crystals), and the shear modulus 4%, mostly too high (57)."}, "notes": ["The constants are the independent ones, in Voigt's notation.", "The first three moduli are a polycrystal's, as Hill's means of Reuss's and Voigt's bounds, and they give the sound speeds and the Debye temperature. The hydrostatic bulk modulus is a single crystal's, in the limit of zero pressure. The minimum conductivity is Cahill's estimate of what vibrations alone would carry in the same solid fully disordered, at high temperature, and isn't the crystal's.", "An elastically stable crystal can still have unstable vibrations.", "The values leave out spin–orbit coupling.", "The remaining notes are on the crystal's structure and ground state.", "The gap in r²SCAN is typically 20 to 30% too narrow, by our tests.", "r²SCAN puts the magnetic metals Cr, Fe and Co too low in energy beside many of their compounds, so this crystal's energy above the hull may be too high."], "values": {"bulk_modulus_GPa": 148, "shear_modulus_GPa": 81.8, "young_modulus_GPa": 207, "poisson_ratio": 0.27, "elastically_stable": true, "elastic_constants_GPa": {"C11": 301, "C12": 70.9, "C44": 64.9}, "density_g_per_cm3": 8.21, "hydrostatic_bulk_modulus_GPa": 148, "bulk_modulus_bounds_GPa": [148, 148], "shear_modulus_bounds_GPa": [78.6, 84.9], "universal_anisotropy_index": 0.4, "bulk_over_shear_modulus": 1.8, "young_moduli_along_x_y_z_GPa": [274, 274, 274], "linear_compressibilities_along_x_y_z_per_TPa": [2.26, 2.26, 2.26], "longitudinal_sound_speed_km_per_s": 5.59, "transverse_sound_speed_km_per_s": 3.16, "mean_sound_speed_km_per_s": 3.51, "debye_temperature_K": 395, "minimum_lattice_thermal_conductivity_W_per_m_K": 0.95}, "structure": {"cell": {"a": 6.056}, "sites": [["Fe", "4a", 0, 0, 0], ["Zr", "4c", 0.25, 0.25, 0.25], ["Te", "4d", 0.75, 0.75, 0.75]], "relaxed_in": "r²SCAN", "starting_structure": "a calculated one from the Alexandria database"}, "ground_state": {"method": "r²SCAN", "program": "dft", "energy_above_hull_meV_per_atom": 250, "magnetic_order": "none"}, "run_times": {"this_property": ["r²SCAN relaxation in a fixed cell for the elastic constants, 2 runs (3 atoms, 7×7×7 k-mesh, 3 steps): 10 s each on 4 vCPUs (AMD EPYC)."]}}